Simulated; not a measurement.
{"formula": "La4Ga2Si5", "space_group": "P2/m", "property": "electric field gradients and quadrupole couplings", "method": {"name": "r²SCAN", "program": "dft", "known_error": "In our tests on 74 crystals, 83 quadrupole couplings of various elements lay typically 10% from the measured ones, and within 25% four times in five, though small ones can be far off."}, "notes": ["The gradients are for atoms at rest. Vzz is the tensor's principal value of largest size. A coupling is the size of eQVzz/h, for the isotope's tabulated quadrupole moment Q (Stone, IAEA, INDC(NDS)-0833, 2021). A site's number counts its element's sites in the structure's order."], "caution": "Some of these results are doubtful; see the notes after them.", "structure": {"cell": {"a": 7.086, "b": 4.51, "c": 8.089, "beta": 87.83}, "sites": [["La", "2m", 0.2413, 0, 0.6311], ["La", "2m", 0.2621, 0, 0.1307], ["Ga", "2n", 0.4139, 0.5, 0.3731], ["Si", "1b", 0, 0.5, 0], ["Si", "2n", 0.0699, 0.5, 0.3618], ["Si", "2n", 0.396, 0.5, 0.8864]], "relaxed_in": "r²SCAN", "starting_structure": "a guess, made by putting other elements into a known structure and scaling its cell"}, "values": {"sites": {"La1": {"Vzz_1e21_V_per_m2": -4.56, "asymmetry": 0.68, "isotope": "139La", "quadrupole_coupling_size_MHz": 22.7, "highest_NQR_line_MHz": 4.63}, "La2": {"Vzz_1e21_V_per_m2": -1.92, "asymmetry": 0.25, "isotope": "139La", "quadrupole_coupling_size_MHz": 9.58, "highest_NQR_line_MHz": 2.04}, "Ga": {"Vzz_1e21_V_per_m2": 1.8, "asymmetry": 0.07, "Vzz_axis": "at 89° to its shortest bond (to Ga)", "isotope": "69Ga", "quadrupole_coupling_size_MHz": 7.43, "highest_NQR_line_MHz": 3.72}, "Si1": {"Vzz_1e21_V_per_m2": -8.62, "asymmetry": 0.8}, "Si2": {"Vzz_1e21_V_per_m2": -3.27, "asymmetry": 0.87}, "Si3": {"Vzz_1e21_V_per_m2": -2.84, "asymmetry": 0.26}}}, "ground_state": {"method": "r²SCAN", "program": "dft", "energy_above_hull_meV_per_atom": 87, "magnetic_order": "none"}, "notes_on_the_results": {"notes": ["By Löwdin's projections, Ga's p orbital along the axis of Vzz holds 0.72 electrons, and the two across it 0.82 each on average. These counts move charge from anions to cations, so they compare only between sites with like neighbours, and to about 0.03 electron. In our tests an imbalance of under 0.2 electron followed the gradient poorly.", "At La1, La2, Si1, Si2 and Si3, a coarser mesh of k-points may change the gradient by up to a quarter, or by 0.04 × 10²¹ V/m² where it is small.", "Where the asymmetry is near 1, Vzz's sign and axis say little."]}, "run_times": {"this_property": ["r²SCAN single point with electric field gradients, 2 runs (11 atoms): 11 s (336 k-points) and 18 s (720 k-points) on 16 vCPUs (AMD EPYC).", "r²SCAN single point (11 atoms, 336 k-points): 13 s on 16 vCPUs (AMD EPYC).", "Together these used 11 vCPU-minutes."]}}